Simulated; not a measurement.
{"formula": "Y2MoCoSi2C", "space_group": "Cm", "property": "electric field gradients and quadrupole couplings", "method": {"name": "r²SCAN", "program": "dft", "known_error": "In our tests on 74 crystals, 83 quadrupole couplings of various elements lay typically 10% from the measured ones, and within 25% four times in five, though small ones can be far off."}, "notes": ["The gradients are for atoms at rest. Vzz is the tensor's principal value of largest size. A coupling is the size of eQVzz/h, for the isotope's tabulated quadrupole moment Q (Stone, IAEA, INDC(NDS)-0833, 2021). A site's number counts its element's sites in the structure's order.", "The remaining notes are on the crystal's structure and ground state.", "r²SCAN puts the magnetic metals Cr, Fe and Co too low in energy beside many of their compounds, so one that has been made can seem unstable, most of all where that element is among its competing phases."], "caution": "Some of these results are doubtful; see the notes after them.", "structure": {"cell": {"a": 10.901, "b": 3.885, "c": 6.957, "beta": 128.23}, "sites": [["Y", "2a", 0, 0, 0], ["Y", "2a", 0.1341, 0, 0.5953], ["Mo", "2a", 0.3693, 0, 0.2102], ["Co", "2a", 0.7706, 0, 0.3874], ["Si", "2a", 0.4049, 0, 0.596], ["Si", "2a", 0.7017, 0, 0.9848], ["C", "2a", 0.5762, 0, 0.3048]], "relaxed_in": "r²SCAN", "starting_structure": "a calculated one from the Open Quantum Materials Database"}, "values": {"sites": {"Y1": {"Vzz_1e21_V_per_m2": 3.35, "asymmetry": 0.53}, "Y2": {"Vzz_1e21_V_per_m2": -3.9, "asymmetry": 0.62}, "Mo": {"Vzz_1e21_V_per_m2": 8.89, "asymmetry": 0.93, "isotope": "95Mo", "quadrupole_coupling_size_MHz": 4.73, "highest_NQR_line_MHz": 1.26}, "Co": {"Vzz_1e21_V_per_m2": -2.28, "asymmetry": 0.89, "Vzz_axis": "along b", "isotope": "59Co", "quadrupole_coupling_size_MHz": 23.2, "highest_NQR_line_MHz": 4.55}, "Si1": {"Vzz_1e21_V_per_m2": 4.46, "asymmetry": 0.39}, "Si2": {"Vzz_1e21_V_per_m2": -3.56, "asymmetry": 0.3}, "C": {"Vzz_1e21_V_per_m2": -3.05, "asymmetry": 0.35}}}, "ground_state": {"method": "r²SCAN", "program": "dft", "energy_above_hull_meV_per_atom": 52, "magnetic_order": "none"}, "notes_on_the_results": {"notes": ["By Löwdin's projections, Co's d orbitals hold 7.88 electrons, and dxy + dx²−y² − (dxz + dyz)/2 − dz² is −0.15, with z along the axis of Vzz. These counts move charge from anions to cations, so they compare only between sites with like neighbours, and to about 0.03 electron. A positive imbalance makes Vzz more positive, but uneven p orbitals, which aren't counted, often outweigh it.", "At Y1, Y2, Mo, Si1, Si2 and C, a coarser mesh of k-points may change the gradient by up to a quarter, or by 0.04 × 10²¹ V/m² where it is small.", "Where the asymmetry is near 1, Vzz's sign and axis say little."]}, "run_times": {"this_property": ["r²SCAN single point with electric field gradients, 2 runs (7 atoms): 27 s (1,728 k-points) and 47 s (3,600 k-points) on 16 vCPUs (AMD EPYC).", "r²SCAN single point (7 atoms, 756 k-points): 50 s on 4 vCPUs (AMD EPYC).", "Together these used 23 vCPU-minutes."]}}